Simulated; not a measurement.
{"property": "core-level binding energies and their shifts (XPS)", "surface": "dried amorphous SiO₂, with strained, exposed Si and 1.4 free OH per nm²", "species": "HNMe2 (dimethylamine), adsorbed whole. Its N is bonded to 1 Si of the surface.", "structure_from": "r²SCAN+rVV10 in our DFT code relaxed it, after a search with a learned potential. It's the lowest structure found in which the adsorbate stays whole, and its reactions, which may lead lower, weren't searched for.", "series": ["Core levels after adsorption of ammonia and the methylamines on dried amorphous SiO₂, with strained, exposed Si and 1.4 free OH per nm², changing the number of methyl groups", "Core levels after adsorption of HNMe2 on amorphous SiO₂, changing how the surface is ended"], "slab": "The slab was cut from a glass that the learned potential PET-MAD-S 1.6 quenched from the melt, and that r²SCAN+rVV10 relaxed to zero stress. Its lower part is held, and the cut bonds there are capped with H or OH. That potential chose which silanols to condense, and annealed the top, and r²SCAN+rVV10 then chose among several forms. Here its cell has 58 O, 29 Si, 15 H, 2 C and N in all, on 1.45 nm², which makes 0.69 of the added species per nm². This is one patch of 1.5 nm² of one glass, whose sites differ from each other and from other patches'. It has strained small rings, and hollows about 5 Å deep. Its two silanols are a vicinal pair, with no hydrogen bond. One top Si is strongly flattened, and may be unusually reactive. The clean face is metastable, as a rearranged form of a slab of 95 atoms lies about 2.4 eV lower in r²SCAN+rVV10.", "definition": "A binding energy is the energy that takes one electron out of that atom's core shell, with the other electrons relaxed and the nuclei held, as in the main line of an X-ray photoelectron spectrum (XPS). It counts from the clean face's vacuum level, with the substrate's own lines held where they are on the clean face, as spectra are aligned in practice. A measured spectrum counts from the sample's Fermi level, and so lies several eV lower, so it's the distances between the lines here, the substrate's included, that compare with one. A shift is this line less the other, so that a positive one is a higher binding energy. Its initial-state part is the change in the depth of the shell's Kohn–Sham level without a hole, and its final-state part is the rest, which is negative where the hole is better screened. Satellites, multiplets and vibrations are left out.", "method": "Plane-wave PAW DFT in VASP 6.6.1, in r²SCAN, HSE06 and PBEsol, all on that one structure, with a cutoff of 450 eV, real-space projectors, Gaussian smearing of 0.05 eV, the Γ point, and the Coulomb kernel cut off across the vacuum. The PAW files are O, Si_GW, H, C and N_GW. Each energy is the difference of two self-consistent total energies, with and without the hole (ΔSCF). The hole is spherical and has no spin, and the rest of the core is frozen. The runs have no spin. The electron leaves the slab. Our own classical correction turns the thin slab, with a hole in every cell, into a thick solid with one hole. It treats the hole as a charge in a layered dielectric (after Komsa and Pasquarello, Phys. Rev. Lett. 110, 095505, 2013), whose permittivity is the slab's own answer to a field in r²SCAN. With a hole the bands' fillings are held, with few or no empty bands, so VASP's warnings of too few bands and of their order are expected. The energy is minimised until a step gains under 3 meV, or for at most 16 steps (twice, if those still gain over 30), in PBEsol from the ground state's orbitals, and then in each other functional from the last one's. That aims at the state which grows out of the ground state, though where the hole pulls an empty level down, electrons can drift into it. Charges are Bader's, from critic2, and count the hole's own. They're only a rough guide to a shift, since a hole makes its atom's basin swell, and the border between two atoms of one element moves easily. So a species' gain of Bader electrons overstates what the hole draws from the slab, most of all where its atom is bonded to the surface. A bond here is a distance within about 0.4 Å of the sum of two covalent radii.", "scale": "The calculation gives only differences, so each functional is made to match one measured line of each element, which no shift depends on: N 1s at 405.52 eV in NH3 gas (as given by Jana and Herbert, 2023); C 1s at 290.84 eV in CH4 gas (as given by Wang and Chong, 2025); Si 2p3/2 at 107.1 eV in SiH4 gas (our estimate from the 107.3 eV that Ozaki et al., 2016 give for Si 2p, which we take for the doublet's centre); O 1s at 539.9 eV in H2O gas (as given by Ozaki et al., 2016).", "known_errors": "Our lab check was on OH, water and small molecules on oxides, half of them on TiO₂. r²SCAN missed 14 measured shifts between two lines of one element in one sample by 0.30 eV on average, or 11% of their mean size (HSE06 by 0.31 eV and PBEsol by 0.29 eV), and by 1.1 at most, and had the right sign in 14 of the 14 of 0.2 eV or more. It missed 4 distances between lines of unlike elements by 0.34 eV on average, or 0.16% (HSE06 by 0.26 eV and PBEsol by 0.53 eV), and by 0.5 at most. That met our own marks. It had no case like this one, with such a species on this sort of substrate, so these values' errors may be larger. On the molecules by which we chose the PAW files, r²SCAN's shifts differed on average from those of all-electron PySCF, whose whole core relaxes, by 0.04 eV for N (1%; 8 molecules; 0.02 eV in the final-state part alone), 0.05 eV for C (1%; 10 molecules; 0.03 eV in the final-state part alone), 0.18 eV for Si (7%; 6 molecules; 0.11 eV in the final-state part alone) and 0.03 eV for O (2%; 8 molecules; 0.05 eV in the final-state part alone). In tests on a few insulators and semiconductors, a line moved by 0.03 eV on average and 0.16 at most with the holes twice as far apart, at the same coverage (21 holes, in PBEsol); by 0.03 eV on average and 0.10 at most with a thicker slab (9 holes, in PBEsol); by 0.01 eV on average and 0.08 at most with a finer k-mesh (15 holes, in PBEsol); by 0.03 eV on average and 0.13 at most with a cutoff of 600 eV and exact projectors (9 holes, in r²SCAN). Between our thin slabs of one compound, the distance of the substrate's own lines from each other varies by up to about 0.4 eV (0.7 in SrTiO₃). No shift of a surface species from a free molecule was checked against measurements, and such a one also has the error of the face's vacuum level. The lines are for this coverage, and include the field of the species in the other cells. In three PBEsol tests outside metals, a quarter of the coverage moved a line by 0.14 to 0.37 eV, or 14 to 27% of the species' change to the vacuum level. A line also depends on its structure: bonds 0.02 Å shorter moved one molecule's Hf 4f by 0.22 eV.", "substrate": {"about": "Its own lines are of a hole on one atom near the clean slab's middle, which is only 5 Å under its outermost atoms, moved by their initial-state shifts to the mean of that element's atoms there.", "binding_energy_eV": {"Si 2p3/2": {"r²SCAN": 108.81, "HSE06": 108.85, "PBEsol": 108.57}, "O 1s": {"r²SCAN": 538.17, "HSE06": 538.16, "PBEsol": 538.18}}, "standard_deviation_of_those_atoms'_levels_in_r²SCAN_eV": {"Si": 0.18, "O": 0.16}, "electronic_permittivity_in_the_slab's_middle_in_r²SCAN": 2.3, "change_of_the_vacuum_level_from_the_clean_face's_in_r²SCAN_eV": -1.11}, "lines": [{"line": "N 1s", "atom": "N1", "which_is": "N in HNMe2, bonded to H and 2 C, and to Si of the surface", "atoms_like_it_with_itself": 1, "bond_lengths_ang": {"H": [1.02], "C": [1.49, 1.49], "surface Si": [1.9]}, "height_over_the_clean_face's_outermost_heavy_atom_ang": 0.3, "binding_energy_eV": {"r²SCAN": 407.46, "HSE06": 407.55, "PBEsol": 407.5}, "shifts": [{"from": "free HNMe2's N bonded to H and 2 C", "eV": {"r²SCAN": 2.6, "HSE06": 2.67, "PBEsol": 2.54}, "initial-state_part_in_r²SCAN_eV": 3.74, "final-state_part_in_r²SCAN_eV": -1.14}], "in_r²SCAN": {"bader_charge_without_and_with_the_hole_e": [-1.33, -1.26], "species'_gain_of_bader_electrons_with_the_hole": 0.15, "correction_for_the_hole's_images_already_included_eV": 2.33}}, {"line": "C 1s", "atom": "C2", "which_is": "C in HNMe2, bonded to 3 H and N", "atoms_like_it_with_itself": 2, "bond_lengths_ang": {"H": [1.09, 1.09, 1.09], "N": [1.49]}, "height_over_the_clean_face's_outermost_heavy_atom_ang": 0.8, "binding_energy_eV": {"r²SCAN": 292.54, "HSE06": 292.59, "PBEsol": 292.47}, "shifts": [{"from": "free HNMe2's C bonded to 3 H and N", "eV": {"r²SCAN": 1.14, "HSE06": 1.17, "PBEsol": 1.06}, "initial-state_part_in_r²SCAN_eV": 1.98, "final-state_part_in_r²SCAN_eV": -0.84}], "in_r²SCAN": {"bader_charge_without_and_with_the_hole_e": [0.31, -0.77], "species'_gain_of_bader_electrons_with_the_hole": 0.1, "range_of_the_like_atoms'_initial-state_shifts_from_this_one_eV": [0.0, 0.09], "correction_for_the_hole's_images_already_included_eV": 2.39}}, {"line": "Si 2p3/2", "atom": "Si3", "which_is": "surface Si bonded to 4 O, and to N of the species", "atoms_like_it_with_itself": 1, "bond_lengths_ang": {"O": [1.69, 1.74, 1.74, 1.74], "species N": [1.9]}, "height_over_the_clean_face's_outermost_heavy_atom_ang": -1.5, "binding_energy_eV": {"r²SCAN": 109.16, "HSE06": 109.24, "PBEsol": 108.9}, "shifts": [{"from": "the substrate's own line", "eV": {"r²SCAN": 0.35, "HSE06": 0.39, "PBEsol": 0.33}, "initial-state_part_in_r²SCAN_eV": 0.63, "final-state_part_in_r²SCAN_eV": -0.28}], "in_r²SCAN": {"bader_charge_without_and_with_the_hole_e": [3.21, 3.27], "correction_for_the_hole's_images_already_included_eV": 2.17}}], "agreement_of_the_functionals": {"shifts_whose_sign_they_agree_on": 3, "shifts_whose_sign_they_disagree_on": 0, "their_mean_span": "0.10 eV, or 7% of the shifts' mean size"}, "clean_face's_top_atoms'_binding_energies_in_r²SCAN_eV": ["Si bonded to 4 O, 1.1 Å deep: 109.34"], "structure": {"about": "In Å, with z along the outward normal. The atoms with lines are numbered, and the rest of the species and the slab's nearest atoms follow.", "cell_ang": [[12.048, 0.0, 0.0], [-0.184, 12.041, 0.0], [0.0, 0.0, 22.0]], "atoms": ["N1 0.00 0.00 0.00", "C2 0.04 -1.37 0.57", "Si3 -0.73 0.14 -1.75", "C 1.33 0.67 0.08", "H -0.92 -1.85 0.43", "H 0.80 -1.95 0.05", "H 0.29 -1.31 1.63", "H -0.65 0.56 0.55", "H 1.22 1.70 -0.24", "H 2.01 0.15 -0.60", "H 1.70 0.62 1.10", "O 0.27 1.12 -2.70", "O 0.23 -1.24 -2.23", "O -1.46 1.62 -1.21", "O -2.25 -0.69 -1.61", "O -2.07 0.62 -4.15", "Si -2.80 2.42 -1.55", "O 2.16 -4.60 -0.78", "Si 0.34 1.86 -4.12", "Si -3.85 -0.31 -1.83", "O 2.43 -0.52 -3.67", "Si 1.39 -1.71 -3.25", "O 2.10 -7.19 -0.26", "O 2.36 -2.90 -2.67", "O -1.88 -2.00 -4.06", "O -3.98 1.25 -1.27", "Si -2.84 -0.77 -4.44"]}, "run_times": ["the ground state of a slab in VASP, in PBEsol and then r²SCAN and then HSE06, with its answer to a field (105 atoms): 631 s on 16 vCPUs (AMD EPYC).", "a core hole of a slab in VASP, in PBEsol and then r²SCAN and then HSE06, 3 runs (105 atoms): 474 to 698 s each on 16 vCPUs (AMD EPYC)."]}